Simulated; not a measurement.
{"formula": "Pr4Bi3", "space_group": "I-43d", "property": "a calculation that gave no result", "of": {"calculation": "the Raman spectrum"}, "method": {"name": "the Raman spectrum, for the crystal as relaxed in r²SCAN+rVV10", "program": "our DFT code"}, "notes": ["The remaining notes are on the crystal's structure and ground state.", "Pr is calculated as trivalent, with its 4f electrons held in the core, so their moment and levels are left out. Its PAW file is pslibrary's, regenerated with an added f projector that was set by agreement with VASP.", "The ground state's values with spin–orbit coupling are our DFT code's without it, plus the changes that VASP finds in r²SCAN, since our DFT code can't add it with our PAW files that hold 4f electrons in the core."], "caution": "The crystal's structure or ground state is in some doubt; see the notes after the results.", "structure": {"cell": {"a": 9.72}, "sites": [["Pr", "16c", 0.0708, 0.0708, 0.0708], ["Bi", "12a", 0.375, 0, 0.25]], "relaxed_in": "r²SCAN+rVV10", "starting_structure": "a calculated one from the Materials Project"}, "ground_state": {"method": "r²SCAN+rVV10", "program": "our DFT code", "energy_above_hull_meV_per_atom": 23, "magnetic_order_without_4f_moments": "ferromagnetic"}, "notes_on_the_results": {"notes": ["The electrons settled in another magnetic state.", "The remaining notes are on the crystal's structure and ground state.", "DFT often gives a metal weak moments, outside its 4f shells, that the real one lacks, so this one's may not be real. In the real crystal, ordered 4f spins can induce such weak moments, and set their order."]}, "run_times": {"this_calculation": ["Our DFT code, r²SCAN+rVV10 finite-difference Γ-point phonons with their ground state (14 atoms, 6×6×6 k-mesh, spin-polarised): 20 min on 16 vCPUs (Intel Xeon)."]}}